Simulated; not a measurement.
{"formula": "Nb2GeB", "space_group": "P6_3/mmc", "property": "electric field gradients and quadrupole couplings", "method": {"name": "r²SCAN", "program": "dft", "known_error": "In our tests on 74 crystals, 83 quadrupole couplings of various elements lay typically 10% from the measured ones, and within 25% four times in five, though small ones can be far off."}, "notes": ["The gradients are for atoms at rest. Vzz is the tensor's principal value of largest size. A coupling is the size of eQVzz/h, for the isotope's tabulated quadrupole moment Q (Stone, IAEA, INDC(NDS)-0833, 2021)."], "caution": "Some of these results are doubtful; see the notes after them.", "structure": {"cell": {"a": 3.288, "c": 12.734}, "sites": [["Nb", "4f", "1/3", "2/3", 0.5979], ["Ge", "2c", "1/3", "2/3", 0.25], ["B", "2a", 0, 0, 0]], "relaxed_in": "r²SCAN", "starting_structure": "a calculated one from the Open Quantum Materials Database"}, "values": {"sites": {"Nb": {"Vzz_1e21_V_per_m2": -0.23, "asymmetry": 0.0, "isotope": "93Nb", "quadrupole_coupling_size_MHz": 1.8, "highest_NQR_line_MHz": 0.3}, "Ge": {"Vzz_1e21_V_per_m2": -14.3, "asymmetry": 0.0, "isotope": "73Ge", "quadrupole_coupling_size_MHz": 67.7, "highest_NQR_line_MHz": 11.3}, "B": {"Vzz_1e21_V_per_m2": -0.13, "asymmetry": 0.0, "Vzz_axis": "along c", "isotope": "11B", "quadrupole_coupling_size_MHz": 0.126, "highest_NQR_line_MHz": 0.063}}}, "ground_state": {"method": "r²SCAN", "program": "dft", "energy_above_hull_meV_per_atom": 101, "magnetic_order": "none"}, "notes_on_the_results": {"notes": ["By Löwdin's projections, B's p orbital along the axis of Vzz holds 0.91 electrons, and the two across it 0.86 each on average. These counts move charge from anions to cations, so they compare only between sites with like neighbours, and to about 0.03 electron. In our tests an imbalance of under 0.2 electron followed the gradient poorly.", "At Nb and Ge, a coarser mesh of k-points may change the gradient by up to a quarter, or by 0.04 × 10²¹ V/m² where it is small."]}, "run_times": {"this_property": ["r²SCAN single point with electric field gradients (8 atoms, 4,375 k-points): 17 s on 16 vCPUs (Intel Xeon).", "r²SCAN single point with electric field gradients (8 atoms, 1,805 k-points): 25 s on 4 vCPUs (Intel Xeon).", "r²SCAN single point (8 atoms, 900 k-points): 16 s on 4 vCPUs (Intel Xeon).", "Together these used 7.3 vCPU-minutes."]}}